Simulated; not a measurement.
{"formula": "Na3LaP2", "space_group": "P-3m1", "property": "relaxed structure and formation energy", "method": {"name": "r²SCAN", "program": "dft", "known_error": "On compounds other than oxides and halides in our tests, it missed measured formation enthalpies by 0.06 eV per atom and volumes by 1.6% on average. Its competing phases and elements may have used any of our builds. Put on one zero, their energies agreed within 0.13 meV per atom in nine of ten, but about one magnetic run in fifty ended in another state."}, "notes": ["A learned potential took the relaxation's first steps, and DFT finished it. No distortion of lower symmetry was looked for, except any that an order of spins or orbitals brings, so the crystal may be unstable against one.", "The hull is built from a list of measured and predicted phases of these elements, in the same method. Most of those were relaxed by a learned potential and then loosely by DFT, which in a few left the potential's cell as it was.", "A label such as Na1 counts that element's sites, in the structure's order.", "Our list of phases has no other structure of this formula, so none was compared.", "The gap in r²SCAN is typically 20 to 30% too narrow, by our tests."], "structure": {"cell": {"a": 4.615, "c": 7.306}, "sites": [["Na", "1a", 0, 0, 0], ["Na", "2d", "1/3", "2/3", 0.1613], ["La", "1b", 0, 0, 0.5], ["P", "2d", "1/3", "2/3", 0.7299]], "relaxed_in": "r²SCAN", "before_relaxation": {"source": "a calculated one from the Alexandria database", "space_group": "P-3m1", "cell": {"a": 4.633, "c": 7.327}, "sites": [["Na", "1a", 0, 0, 0], ["Na", "2d", "1/3", "2/3", 0.1653], ["La", "1b", 0, 0, 0.5], ["P", "2d", "1/3", "2/3", 0.7251]]}}, "values": {"formation_energy_eV_per_atom": -0.86, "energy_above_hull_meV_per_atom": 60, "cohesive_energy_eV_per_atom": 3.18, "band_gap_eV": 1.43, "gap_is_direct": false, "least_direct_gap_eV": 1.88, "density_g_per_cm3": 3.33, "volume_Å3_per_atom": 22.46, "magnetic_order": "none", "dimensions_of_bonding": 3, "is_polar": false, "nearest_neighbours_Å": {"Na–P": 2.78, "Na–Na": 2.91, "La–P": 3.15}, "neighbours": {"Na1": "6 Na at 2.91 Å, 6 P at 3.32 Å and 2 La at 3.65 Å", "Na2": "4 P (3 at 2.78 and 1 at 3.15 Å), 3 Na at 2.91 Å and 3 La at 3.64 Å [NaP₄ tetrahedron, uneven bonds; 3 more Na at 3.56 Å]", "La": "6 P at 3.15 Å and 8 Na (6 at 3.64 and 2 at 3.65 Å) [LaP₆ octahedron, angles 86 to 94°]", "P": "7 Na (3 at 2.78, 1 at 3.15 and 3 at 3.32 Å) and 3 La at 3.15 Å"}, "lowest_mixture_of_other_formulas": [{"formula": "Na3P", "space_group": "P6_3/mmc", "share_of_atoms": 0.667, "formation_energy_eV_per_atom": -0.469, "structure_is_from": "the Materials Project"}, {"formula": "LaP", "space_group": "Fm-3m", "share_of_atoms": 0.333, "formation_energy_eV_per_atom": -1.823, "structure_is_from": "the Materials Project"}], "energy_above_that_mixture_meV_per_atom": 60}, "notes_on_the_results": {"notes": ["Through its 6 P, Na1 shares faces with 6 Na and 2 La, edges with 6 Na, and corners with 6 Na (Na–P–Na 127°) and 12 La. Through its 4 P, Na2 shares faces with 3 Na, edges with 3 Na and 3 La, and corners with 9 Na (Na–P–Na 112 to 127°) and 6 La. Through its 6 P, La shares faces with 2 Na, edges with 6 Na and 6 La, and corners with 24 Na.", "The formation energy is relative to bcc Na, double hcp La and black P (measured enthalpies usually start from red P or else from white P, which lies higher).", "The relaxed crystal is itself among the listed phases, one built by analogy with a form of Li₃LaP₂.", "No moments survive from a start with parallel spins.", "The band gap is indirect, from a point near k = (0.06, 0.06, 0) to M. The least direct gap lies at L. Here k is in the reciprocal axes of the conventional cell."]}, "run_times": {"relaxation_and_ground_state": ["The learned potential PET-MAD, first guess at the structure, which DFT may not use (6 atoms): 12 s on 4 vCPUs (Intel Xeon).", "r²SCAN single point, 2 runs (6 atoms): 6 s (320 k-points) and 8 s (100 k-points, spin-polarised) on 4 vCPUs (Intel Xeon).", "r²SCAN relaxation (6 atoms, 100 k-points, 5 steps): 7 s on 4 vCPUs (Intel Xeon).", "r²SCAN single point with band energies, 3 runs (6 atoms, 100 k-points): from 6 s (bands at 24 k-points) to 8 s (bands at 47 k-points) on 4 vCPUs (Intel Xeon), summing to 21 s.", "Together these used 3.6 vCPU-minutes."]}}